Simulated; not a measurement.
{"formula": "VMoRu", "space_group": "P4/nmm", "property": "relaxed structure and formation energy", "method": {"name": "r²SCAN", "program": "dft", "known_error": "On alloys and other crystals with few anions or none in our tests, it missed measured formation enthalpies by 0.05 eV per atom and volumes by 1.5% on average. Its competing phases and elements may have used any of our builds. Put on one zero, their energies agreed within 0.13 meV per atom in nine of ten, but about one magnetic run in fifty ended in another state."}, "notes": ["A learned potential took the relaxation's first steps, and DFT finished it. No distortion of lower symmetry was looked for, except any that an order of spins or orbitals brings, so the crystal may be unstable against one.", "The hull is built from a list of measured and predicted phases of these elements, in the same method. Most of those were relaxed by a learned potential and then loosely by DFT, which in a few left the potential's cell as it was.", "In our tests the cohesive energies of 22 transition metals missed by 0.4 eV per atom on average, and a compound carries its elements' errors in proportion.", "The states at the Fermi level are averaged over about 0.1 eV.", "The formation energy is relative to bcc V, bcc Mo and hcp Ru.", "Our list of phases has no other structure of this formula, so none was compared."], "structure": {"origin_choice": 2, "cell": {"a": 3.032, "c": 9.271}, "sites": [["V", "2c", 0.25, 0.25, 0.2424], ["Mo", "2c", 0.25, 0.25, 0.5828], ["Ru", "2c", 0.25, 0.25, 0.8994]], "relaxed_in": "r²SCAN", "before_relaxation": {"source": "a calculated one from the Alexandria database", "space_group": "P4/nmm", "origin_choice": 2, "cell": {"a": 3.058, "c": 9.307}, "sites": [["V", "2c", 0.25, 0.25, 0.243], ["Mo", "2c", 0.25, 0.25, 0.5828], ["Ru", "2c", 0.25, 0.25, 0.8992]]}}, "values": {"formation_energy_eV_per_atom": -0.143, "energy_above_hull_meV_per_atom": 85, "cohesive_energy_eV_per_atom": 5.68, "band_gap_eV": 0.0, "states_at_fermi_level_per_eV_per_atom": 0.66, "unenhanced_sommerfeld_coefficient_mJ_per_K2_per_mol_of_atoms": 1.56, "density_g_per_cm3": 9.66, "volume_Å3_per_atom": 14.21, "magnetic_order": "none", "dimensions_of_bonding": 3, "is_polar": false, "nearest_neighbours_Å": {"V–Ru": 2.51, "Mo–Mo": 2.64}, "neighbours": {"V": "5 Ru (4 at 2.51 and 1 at 3.18 Å), 5 Mo (4 at 2.69 and 1 at 3.16 Å) and 4 V at 3.03 Å", "Mo": "8 Mo (4 at 2.64 and 4 at 3.03 Å), 5 V (4 at 2.69 and 1 at 3.16 Å) and 1 Ru at 2.94 Å", "Ru": "5 V (4 at 2.51 and 1 at 3.18 Å), 8 Ru (4 at 2.84 and 4 at 3.03 Å) and 1 Mo at 2.94 Å"}, "lowest_mixture_of_other_formulas": [{"formula": "V3Ru5", "space_group": "Pbam", "share_of_atoms": 0.381, "formation_energy_eV_per_atom": -0.29, "structure_is_by_analogy": true}, {"formula": "V2MoRu", "space_group": "Fm-3m", "share_of_atoms": 0.381, "formation_energy_eV_per_atom": -0.309, "structure_is_from": "the Materials Project"}, {"formula": "Mo", "share_of_atoms": 0.238}], "energy_above_that_mixture_meV_per_atom": 85}, "notes_on_the_results": {"notes": ["No lower state came from starting with parallel or opposed spins."]}, "run_times": {"relaxation_and_ground_state": ["The learned potential PET-OMat, first guess at the structure, which DFT may not use (6 atoms): 11 s on 4 vCPUs (AMD EPYC).", "r²SCAN single point, 12 runs: from 10 s (6 atoms, 486 k-points, spin-polarised, light settings) to 52 s (12 atoms, 324 k-points, spin-polarised, light settings) on 4 vCPUs (Intel Xeon), summing to 3.7 min.", "r²SCAN single point, 2 runs (12 atoms, spin-polarised, light settings): 12 s (294 k-points) and 23 s (300 k-points) on 16 vCPUs (Intel Xeon).", "r²SCAN relaxation (6 atoms, 432 k-points, 6 steps): 24 s on 4 vCPUs (Intel Xeon).", "r²SCAN single point with band energies (6 atoms, 486 k-points, bands at 234 k-points): 27 s on 4 vCPUs (Intel Xeon).", "Together these used 28 vCPU-minutes."]}}